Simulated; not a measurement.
{"title": "Neutral ligand's displacement, on α-cristobalite SiO₂(101) with 4.9 single silanols per nm²: a surface O displaces CO from W(CO)₆", "sort": "neutral ligand's displacement", "process": "Steps of this sort occur in a precursor's half-cycle of atomic layer deposition. These molecules and this surface are one of many combinations that were calculated for comparison, and need not be a working process.", "equation": "W(CO)₆ → W(CO)₅* + CO", "notation": "A star marks what is bound to the surface. CO is carbonyl.", "surface": "α-cristobalite SiO₂(101) with 4.9 single silanols per nm²", "molecules": ["W(CO)₆, hexacarbonyltungsten", "CO, carbon monoxide"], "series": [{"series": "on several surfaces: a surface X displaces CO from W(CO)₆", "what_changes": "the surface", "here": "α-cristobalite SiO₂(101) with 4.9 single silanols per nm²"}, {"series": "on α-cristobalite SiO₂(101) with 4.9 single silanols per nm²: a surface O displaces CO from M(CO)₆", "what_changes": "the central atom M", "here": "W"}], "method": {"slab": "The slab was cut from the bulk crystal, with two sheets of tetrahedra. Its lowest layers are held at the bulk's places, and their cut bonds are capped with H. Its top was annealed with the learned potential PET-MAD-S 1.6, and r²SCAN+rVV10 then chose among several forms. The cell has r²SCAN+rVV10's own lattice constants. For this record DFT relaxed all but the 40 held atoms of the slab's 112 (Si₃₂H₁₆O₆₄), in a periodic cell of 12.86 by 12.86 Å at 99° (1.63 nm²) that is 27.5 Å high.", "dft": "Plane-wave PAW DFT in our DFT code, with a cutoff of 540 eV (around which the plane waves fade out), the Γ point alone, Gaussian smearing of 0.01 eV and a dipole correction. Each gas is one molecule in a box, at the same cutoff. Structures were converged on r²SCAN+rVV10's own forces, to 0.03 eV/Å unless a doubt says otherwise, by our optimiser, in which a learned potential only chooses the next point. Each energy is then a single point with a search for lower electronic states, magnetic ones included. The values in HSE06-D3(BJ), rev-vdW-DF2, RPBE and ωB97M-V are such single points on r²SCAN+rVV10's structures, and not those methods' own minima or saddles. RPBE has no dispersion term, so can put a state that dispersion binds, as it does a large adsorbed molecule, far too high.", "search": "Paths were searched with the potential PET-MAD (PET-MAD-S 1.6, learned from r²SCAN without spin), with D3(BJ) added. From 12 choices of reacting atoms it relaxed 224 poses with the bonds half made, tried to climb from 32 of them to saddles, and drove the bonds from 20 other starts, and found 33 paths, repeats included. The choices were of these sorts: at an OH bonded to one Si; at an O atom bonded to two Si. A second learned potential made 172 further searches for saddles and relaxed 200 poses of the adsorbed gas. The path that is given began as the second potential's proposal. 6 of the lowest paths were then tried in DFT. The record gives one that runs downhill from the gas if there is one, and otherwise the lowest, preferring those without side reactions. Each saddle has a negative curvature in DFT, and was followed down on both sides. A lower path, or another reaction altogether, may exist. Any barrier between the gas and the path's start wasn't searched for in DFT.", "zero_point_terms": "They are harmonic, from the vibrations of 16 atoms at and around the reacting bonds, with all the others held. Each is for r²SCAN+rVV10's own states, and needn't suit a method whose value is between others.", "warnings": "The optimiser's points go through the program's interface for dynamics, which can warn of a trajectory's energy whenever the search jumps to an unrelated structure. A real change of electronic state at a given structure shows against its single point, and is then listed as a doubt."}, "known_errors": ["This sort of step hasn't been checked against measurements. Where 17 of our saddles' energies from the gas were set against experiments, mostly for small molecules on silicon and metals, r²SCAN+rVV10 was off by 0.38 eV on average (70% of their mean size), and too low in 16. On the same structures the error was 0.30 eV (55%) in rev-vdW-DF2, 0.28 eV (51%) in RPBE.", "In 97 random steps of this kind, searched with one potential, a second search with twice the tries found a path more than 0.1 eV lower, or one with no barrier, in 16, where barriers averaged 0.9 eV. Three slower ones hadn't ended, and neither search can find a mechanism that wasn't among its routes.", "On our structures, mostly of non-metals, VASP's single points repeated 133 of r²SCAN+rVV10's barriers to 0.008 eV on average (1% of their mean size), and 159 reaction energies to 0.012 eV (1%). A finer k-mesh moved such values by under 0.01 eV on average (under 1%), and by 0.17 eV at most.", "Energies are electronic ones, extrapolated to no smearing, with no zero-point, thermal or entropy terms and no spin–orbit coupling. They hold for this slab and coverage, and the slab's size wasn't varied for this case."], "reacting_bonds": {"site_and_mechanism": "at an OH bonded to one Si", "bonds_to_form": ["W113–O105"], "bonds_to_break": ["W113–C116"]}, "outcome": "One saddle was found on the path.", "values": [{"quantity": "barrier", "definition": "The energy of the saddle less that of the adsorbed complex. The path itself starts 0.07 eV above the latter, and no barrier between those two was calculated.", "eV": {"r²SCAN+rVV10": 1.53, "HSE06-D3(BJ)": 1.54, "rev-vdW-DF2": 1.49, "RPBE": 1.4, "ωB97M-V": 1.56}, "agreement": "The slab's 4 methods with dispersion span 0.07 eV, or 5% of r²SCAN+rVV10's value.", "zero_point_term_to_add_eV": {"r²SCAN+rVV10": -0.04}}, {"quantity": "saddle's energy from the gas", "definition": "The energy of the saddle less that of the reactants apart. It's negative where the saddle lies below the gas's level.", "eV": {"r²SCAN+rVV10": 0.97, "HSE06-D3(BJ)": 0.91, "rev-vdW-DF2": 1.06, "RPBE": 1.7, "ωB97M-V": 0.98}, "agreement": "The slab's 4 methods with dispersion agree on the sign, and span 0.15 eV, or 15% of r²SCAN+rVV10's value. RPBE, without dispersion, has the same sign as r²SCAN+rVV10.", "zero_point_term_to_add_eV": {"r²SCAN+rVV10": -0.02}}, {"quantity": "reverse barrier", "definition": "The energy of the saddle less that of the path's end.", "eV": {"r²SCAN+rVV10": 0.7, "HSE06-D3(BJ)": 0.77, "rev-vdW-DF2": 0.65, "RPBE": 0.42, "ωB97M-V": 0.82}, "agreement": "The slab's 4 methods with dispersion span 0.17 eV, or 24% of r²SCAN+rVV10's value.", "zero_point_term_to_add_eV": {"r²SCAN+rVV10": -0.02}}, {"quantity": "largest rise", "definition": "Each method's own largest rise from one state to a later one, between the reactants and the products, among the states that it calculated. In r²SCAN+rVV10 it's from the adsorbed complex to the saddle.", "eV": {"r²SCAN+rVV10": 1.53, "HSE06-D3(BJ)": 1.54, "rev-vdW-DF2": 1.49, "RPBE": 1.7, "ωB97M-V": 1.56}, "agreement": "The slab's 4 methods with dispersion span 0.07 eV, or 5% of r²SCAN+rVV10's value.", "zero_point_term_to_add_eV": {"r²SCAN+rVV10": -0.04}}, {"quantity": "adsorption energy", "definition": "The energy of the adsorbed complex less that of the reactants apart. It's negative where the gas binds, before it reacts. Only places near the reacting sites were searched.", "eV": {"r²SCAN+rVV10": -0.56, "HSE06-D3(BJ)": -0.62, "rev-vdW-DF2": -0.43, "RPBE": 0.3, "ωB97M-V": -0.58}, "agreement": "The slab's 4 methods with dispersion agree on the sign, and span 0.19 eV, or 34% of r²SCAN+rVV10's value. RPBE, without dispersion, has the opposite sign to r²SCAN+rVV10.", "zero_point_term_to_add_eV": {"r²SCAN+rVV10": 0.02}}, {"quantity": "reaction energy", "definition": "The energy of the products apart less that of the reactants apart. It's negative where the step releases energy. The surface after was relaxed from this path's end, and may not be in its lowest form.", "eV": {"r²SCAN+rVV10": 0.63, "HSE06-D3(BJ)": 0.51, "rev-vdW-DF2": 0.73, "RPBE": 1.23, "ωB97M-V": 0.48}, "agreement": "The slab's 4 methods with dispersion agree on the sign, and span 0.25 eV, or 40% of r²SCAN+rVV10's value. RPBE, without dispersion, has the same sign as r²SCAN+rVV10.", "zero_point_term_to_add_eV": {"r²SCAN+rVV10": -0.05}}, {"quantity": "reaction energy before anything leaves", "definition": "The energy of the path's end less that of the reactants apart.", "eV": {"r²SCAN+rVV10": 0.27, "HSE06-D3(BJ)": 0.15, "rev-vdW-DF2": 0.41, "RPBE": 1.29, "ωB97M-V": 0.17}, "agreement": "The slab's 4 methods with dispersion agree on the sign, and span 0.26 eV, or 96% of r²SCAN+rVV10's value. RPBE, without dispersion, has the same sign as r²SCAN+rVV10.", "zero_point_term_to_add_eV": {"r²SCAN+rVV10": 0.0}}, {"quantity": "desorption energy of what leaves", "definition": "The energy of the products apart less that of the path's end. It includes the surface's relaxation afterwards, and no barrier to it was searched for.", "eV": {"r²SCAN+rVV10": 0.36, "HSE06-D3(BJ)": 0.37, "rev-vdW-DF2": 0.32, "RPBE": -0.05, "ωB97M-V": 0.31}, "agreement": "The slab's 4 methods with dispersion agree on the sign, and span 0.06 eV, or 17% of r²SCAN+rVV10's value. RPBE, without dispersion, has the opposite sign to r²SCAN+rVV10.", "zero_point_term_to_add_eV": {"r²SCAN+rVV10": -0.04}}], "rate_constants": {"about": "log₁₀ of rates in s⁻¹ over one saddle at one site, by harmonic transition-state theory. Each takes its method's energies, and r²SCAN+rVV10's quantum vibrations of the atoms that the zero-point terms cover, with those under 50 cm⁻¹ raised to that. The spread is that of the methods with dispersion. It isn't the whole error, since tunnelling, other paths, anharmonic motion and the other atoms' entropy are left out. None is given where a barrier is too low for the theory, or from a molecule that the method binds by under 3kT. They haven't been checked against measurements, and aren't rates of growth or etching.", "tables": [{"of": "From the gas over the saddle. It's for a free site and an ideal gas at 1 Torr, and holds while adsorbed molecules mostly desorb again. None is given where they would mostly fill the site.", "rates": [{"celsius": 100, "log10_per_second": {"r²SCAN+rVV10": -13.0, "HSE06-D3(BJ)": -12.1, "rev-vdW-DF2": -14.2, "RPBE": -22.9, "ωB97M-V": -13.1}, "spread_in_decades": 2.1}, {"celsius": 200, "log10_per_second": {"r²SCAN+rVV10": -10.1, "HSE06-D3(BJ)": -9.4, "rev-vdW-DF2": -11.0, "RPBE": -17.9, "ωB97M-V": -10.2}, "spread_in_decades": 1.6}, {"celsius": 300, "log10_per_second": {"r²SCAN+rVV10": -8.1, "HSE06-D3(BJ)": -7.6, "rev-vdW-DF2": -8.9, "RPBE": -14.6, "ωB97M-V": -8.2}, "spread_in_decades": 1.3}, {"celsius": 400, "log10_per_second": {"r²SCAN+rVV10": -6.7, "HSE06-D3(BJ)": -6.3, "rev-vdW-DF2": -7.4, "RPBE": -12.2, "ωB97M-V": -6.8}, "spread_in_decades": 1.1}]}, {"of": "From the adsorbed complex over the saddle. The molecule can desorb instead, so this doesn't rank gases by how readily they react.", "rates": [{"celsius": 100, "log10_per_second": {"r²SCAN+rVV10": -7.6, "HSE06-D3(BJ)": -7.6, "rev-vdW-DF2": -7.0, "RPBE": null, "ωB97M-V": -7.9}, "spread_in_decades": 0.9}, {"celsius": 200, "log10_per_second": {"r²SCAN+rVV10": -3.2, "HSE06-D3(BJ)": -3.3, "rev-vdW-DF2": -2.8, "RPBE": null, "ωB97M-V": -3.5}, "spread_in_decades": 0.7}, {"celsius": 300, "log10_per_second": {"r²SCAN+rVV10": -0.4, "HSE06-D3(BJ)": -0.4, "rev-vdW-DF2": -0.1, "RPBE": null, "ωB97M-V": -0.7}, "spread_in_decades": 0.6}, {"celsius": 400, "log10_per_second": {"r²SCAN+rVV10": 1.6, "HSE06-D3(BJ)": 1.6, "rev-vdW-DF2": 1.9, "RPBE": null, "ωB97M-V": 1.4}, "spread_in_decades": 0.5}]}, {"of": "Backwards from the path's end over the saddle. The molecule can desorb instead, so this doesn't rank gases by how readily they react.", "rates": [{"celsius": 100, "log10_per_second": {"r²SCAN+rVV10": 3.0, "HSE06-D3(BJ)": 2.1, "rev-vdW-DF2": 3.6, "RPBE": null, "ωB97M-V": 1.4}, "spread_in_decades": 2.2}, {"celsius": 200, "log10_per_second": {"r²SCAN+rVV10": 4.9, "HSE06-D3(BJ)": 4.2, "rev-vdW-DF2": 5.5, "RPBE": null, "ωB97M-V": 3.7}, "spread_in_decades": 1.8}, {"celsius": 300, "log10_per_second": {"r²SCAN+rVV10": 6.2, "HSE06-D3(BJ)": 5.7, "rev-vdW-DF2": 6.7, "RPBE": null, "ωB97M-V": 5.2}, "spread_in_decades": 1.5}, {"celsius": 400, "log10_per_second": {"r²SCAN+rVV10": 7.2, "HSE06-D3(BJ)": 6.7, "rev-vdW-DF2": 7.5, "RPBE": null, "ωB97M-V": 6.3}, "spread_in_decades": 1.2}]}]}, "notes": ["A separate search over sites and conformers found no product of this equation alone that lies more than 0.05 eV below this path's."], "states": {"about": "All of these are r²SCAN+rVV10's, unless a key names another method. An atom's number is its place in the cell, and a bonded neighbour is any atom within about 1.3 times the sum of the covalent radii, which at a saddle can be a mere contact. Energies count from the surface before the step, with any arriving gas far away. An imaginary wavenumber is from DFT's curvature along a direction that the optimiser's model gave, so its size is a lower limit. Stiff vibrations are the harmonic ones above 1300 cm⁻¹, of the atoms around the reacting bonds alone. A slab's gap and edges are those of the whole thin slab at its k-points, surface states and underside included, so they aren't the material's own. Where a molecule has no bound empty level, its LUMO is a state of its box. The dipole is the whole cell's, and is positive where its positive end is on top.", "in_order": [{"state": "the surface before the step", "is": "a minimum", "stiff_vibrations_per_cm": [3799], "bonded_neighbours_Å": {"O105": "H109 0.96, Si81 1.63"}, "bader_charges_e": {"O105": -1.45}, "gap_eV": {"r²SCAN+rVV10": 6.72, "HSE06-D3(BJ)": 7.77}, "band_edges_from_the_vacuum_eV": {"r²SCAN+rVV10": {"highest_filled": -8.31, "lowest_empty": -1.59}, "HSE06-D3(BJ)": {"highest_filled": -9.17, "lowest_empty": -1.4}}, "dipole_e_Å": -0.08}, {"state": "the arriving gas", "is": "a molecule of WC₆O₆", "lengths_Å": {"W113–C116": 2.05}, "stiff_vibrations_per_cm": [2039, 2039, 2040, 2065, 2066, 2168], "bonded_neighbours_Å": {"W113": "C124 2.05, C116 2.05, C120 2.05, C118 2.05, C122 2.05, C114 2.05", "C116": "O117 1.14, W113 2.05"}, "bader_charges_e": {"W113": 1.63, "C116": 0.9}, "homo_lumo_gap_eV": {"r²SCAN+rVV10": 3.86, "HSE06-D3(BJ)": 4.54}}, {"state": "the adsorbed complex", "is": "a minimum off the path, the lowest that was found with the gas whole, which may lie at another site", "energy_eV": -0.56, "lengths_Å": {"W113–C116": 2.05, "O123–H112": 2.53, "O115–Si81": 3.4}, "stiff_vibrations_per_cm": [2022, 2030, 2044, 2059, 2061, 2165, 3764], "bonded_neighbours_Å": {"Si81": "O78 1.62, O85 1.62, O57 1.62, O105 1.63", "H112": "O108 0.96", "W113": "C122 2.04, C118 2.05, C124 2.05, C114 2.05, C116 2.05, C120 2.05", "O115": "C114 1.14", "C116": "O117 1.14, W113 2.05", "O123": "C122 1.15"}, "bader_charges_e": {"Si81": 3.35, "H112": 0.62, "W113": 1.63, "O115": -1.18, "C116": 0.91, "O123": -1.19, "sum over the atoms from the gas": -0.01}, "gap_eV": {"r²SCAN+rVV10": 3.79, "HSE06-D3(BJ)": 4.47}, "dipole_e_Å": -0.11}, {"state": "the path's start", "is": "a minimum", "energy_eV": -0.5, "lengths_Å": {"W113–O105": 3.96, "W113–C116": 2.06}}, {"state": "the saddle", "is": "a saddle", "energy_eV": 0.97, "lengths_Å": {"W113–O105": 2.66, "W113–C116": 2.65}, "angles_deg": {"C116–W113–O105": 63}, "imaginary_wavenumber_per_cm": 127, "stiff_vibrations_per_cm": [1980, 1986, 2003, 2042, 2089, 2142, 3721], "bonded_neighbours_Å": {"O105": "H109 0.97, Si81 1.63", "W113": "C122 1.94, C118 2.04, C114 2.04, C124 2.04, C120 2.05, C116 2.65", "C116": "O117 1.13, W113 2.65"}, "bader_charges_e": {"O105": -1.46, "W113": 1.65, "C116": 1.08}, "gap_eV": {"r²SCAN+rVV10": 2.53, "HSE06-D3(BJ)": 3.17}, "dipole_e_Å": -0.21}, {"state": "the path's end", "is": "a minimum", "energy_eV": 0.27, "lengths_Å": {"W113–O105": 2.3, "W113–C116": 3.98}, "stiff_vibrations_per_cm": [1953, 1969, 1998, 2033, 2120, 2222, 3357], "bonded_neighbours_Å": {"O105": "H109 0.98, Si81 1.64, W113 2.30", "W113": "C122 1.96, C114 2.02, C118 2.02, C124 2.05, C120 2.05, O105 2.30", "C116": "O117 1.12"}, "bader_charges_e": {"O105": -1.48, "W113": 1.66, "C116": 1.21}, "gap_eV": {"r²SCAN+rVV10": 2.72, "HSE06-D3(BJ)": 3.39}, "dipole_e_Å": -0.38}, {"state": "the surface after the step", "is": "a minimum", "lengths_Å": {"W113–O105": 2.31}, "stiff_vibrations_per_cm": [1955, 1972, 2000, 2037, 2124, 3733], "bonded_neighbours_Å": {"O105": "H109 0.97, Si81 1.65, W113 2.31", "W113": "C122 1.96, C114 2.02, C118 2.02, C124 2.05, C120 2.05, O105 2.31"}, "bader_charges_e": {"O105": -1.44, "W113": 1.65}, "gap_eV": {"r²SCAN+rVV10": 2.69, "HSE06-D3(BJ)": 3.36}, "band_edges_from_the_vacuum_eV": {"r²SCAN+rVV10": {"highest_filled": -6.07, "lowest_empty": -3.38}, "HSE06-D3(BJ)": {"highest_filled": -6.41, "lowest_empty": -3.05}}, "dipole_e_Å": -0.39}, {"state": "the leaving gas", "is": "a molecule of CO", "stiff_vibrations_per_cm": [2194], "bonded_neighbours_Å": {"C116": "O117 1.13"}, "bader_charges_e": {"C116": 1.21}, "homo_lumo_gap_eV": {"r²SCAN+rVV10": 7.82, "HSE06-D3(BJ)": 9.19}}]}, "structures": {"about": "Positions in Å of the reacting groups and the atoms that hold them, with the vacuum along +z. The slab is periodic in its plane, so two bonded atoms may be printed a cell apart. The minima and saddles are r²SCAN+rVV10's.", "the path's start": "Si81 5.09 12.22 12.79; O105 4.96 11.64 14.30; H109 4.22 11.04 14.48; W113 7.09 13.72 16.90; C114 7.92 12.50 15.46; O115 8.41 11.79 14.71; C116 5.75 12.22 17.30; O117 4.99 11.39 17.51; C118 5.76 14.56 15.61; O119 5.01 15.10 14.92; C120 8.45 12.96 18.24; O121 9.20 12.55 18.99; C122 8.38 15.23 16.41; O123 9.06 16.10 16.12; C124 6.30 14.86 18.40; O125 5.86 15.49 19.24", "the saddle": "Si81 5.10 12.23 12.75; O105 4.97 11.61 14.25; H109 4.23 11.01 14.42; W113 6.01 12.20 16.63; C114 7.66 12.07 15.42; O115 8.67 12.13 14.88; C116 4.09 10.38 16.56; O117 3.55 9.70 17.29; C118 5.68 14.03 15.78; O119 5.62 15.10 15.37; C120 6.65 10.49 17.55; O121 7.09 9.60 18.11; C122 7.20 13.11 17.87; O123 7.91 13.65 18.60; C124 4.59 12.64 18.03; O125 3.88 12.96 18.86", "the path's end": "Si81 5.11 12.22 12.75; O105 5.00 11.60 14.27; H109 4.33 10.90 14.46; W113 6.06 12.17 16.22; C114 7.91 12.17 15.41; O115 9.00 12.23 15.04; C116 3.22 9.56 15.27; O117 2.56 8.75 15.68; C118 5.97 14.14 15.77; O119 5.98 15.27 15.54; C120 6.24 10.17 16.64; O121 6.38 9.06 16.88; C122 6.91 12.61 17.93; O123 7.41 12.87 18.94; C124 4.24 12.28 17.16; O125 3.26 12.37 17.74"}, "run_times": ["search for the step's paths with the learned potential PET-MAD and D3(BJ) (125 atoms): 3,489 s on 16 vCPUs (Intel Xeon).", "first guesses at the step's saddles with the learned potential PET-MAD and D3(BJ) (125 atoms): 535 s on 16 vCPUs (AMD EPYC).", "searches for saddles and their ends with a learned potential, and not DFT, 3 runs (125 atoms): 64 to 371 s each on one shared H100.", "turning groups about their bonds, with no energies: 3 s on 4 vCPUs (AMD EPYC).", "relaxations with a learned potential, and not DFT, 2 runs (123 to 125 atoms): 29 to 47 s each on one shared H100.", "checks of the proposed structures with the learned potential PET-MAD and D3(BJ), 2 runs (125 atoms): 43 to 308 s each on 8 vCPUs (AMD EPYC).", "r²SCAN+rVV10 relaxation in our DFT code, with the learned potential PET-MAD choosing the steps, 11 runs (112 to 125 atoms): 40 to 233 s each on 16 vCPUs (AMD EPYC, Intel Xeon).", "r²SCAN+rVV10 single point in our DFT code, with a search for lower electronic states, 14 runs (112 to 125 atoms): 43 to 145 s each on 16 vCPUs (AMD EPYC, Intel Xeon, Intel Xeon 6975P-C, Intel Xeon Platinum 8488C).", "r²SCAN+rVV10 relaxation of a molecule in our DFT code, with the learned potential PET-MAD choosing the steps, 3 runs (2 to 13 atoms): 28 to 215 s each on 8 vCPUs (AMD EPYC, Intel Xeon).", "r²SCAN+rVV10 single point of a molecule in our DFT code, with a search for lower electronic states, 2 runs (2 to 13 atoms): 40 to 50 s each on 8 vCPUs (AMD EPYC, Intel Xeon).", "r²SCAN+rVV10 search for saddles and their ends in our DFT code, with the learned potential PET-MAD choosing the steps (125 atoms): 4,634 s on 16 vCPUs (Intel Xeon).", "search for the lowest product with the learned potential PET-MAD and D3(BJ) (125 atoms): 514 s on 16 vCPUs (AMD EPYC).", "rev-vdW-DF2 single point of a molecule in our DFT code, with a search for lower electronic states, 2 runs (2 to 13 atoms): 36 to 41 s each on 8 vCPUs (AMD EPYC, Intel Xeon).", "RPBE single point of a molecule in our DFT code, with a search for lower electronic states, 2 runs (2 to 13 atoms): 6 to 24 s each on 8 vCPUs (AMD EPYC).", "HSE06-D3(BJ) single point of a molecule in our DFT code, with a search for lower electronic states (13 atoms): 10 s on one H100.", "ωB97M-V single point of a molecule in our DFT code, with a search for lower electronic states (13 atoms): 16 s on one H100.", "HSE06-D3(BJ) single point of a molecule in our DFT code, with a search for lower electronic states (2 atoms): 13 s on 8 vCPUs (AMD EPYC).", "ωB97M-V single point of a molecule in our DFT code, with a search for lower electronic states (2 atoms): 26 s on 8 vCPUs (AMD EPYC).", "rev-vdW-DF2 single point in our DFT code, with a search for lower electronic states (112 atoms): 34 s on 16 vCPUs (AMD EPYC).", "RPBE single point in our DFT code, with a search for lower electronic states (112 atoms): 29 s on 16 vCPUs (AMD EPYC).", "HSE06-D3(BJ) single point in our DFT code, with a search for lower electronic states (112 atoms): 18 s on one H200.", "ωB97M-V single point in our DFT code, with a search for lower electronic states (112 atoms): 29 s on one H200.", "rev-vdW-DF2 single points on 4 structures in our DFT code, with a search for lower electronic states (125 atoms): 183 s on 16 vCPUs (AMD EPYC).", "RPBE single points on 4 structures in our DFT code, with a search for lower electronic states (125 atoms): 151 s on 16 vCPUs (Intel Xeon 6975P-C).", "HSE06-D3(BJ) single points on 4 structures in our DFT code, with a search for lower electronic states (125 atoms): 56 s on one H100.", "ωB97M-V single points on 4 structures in our DFT code, with a search for lower electronic states (125 atoms): 142 s on one H100.", "r²SCAN+rVV10 force constants by finite differences in our DFT code, 5 runs (112 to 125 atoms): 117 to 963 s each on 16 vCPUs (AMD EPYC).", "r²SCAN+rVV10 force constants by finite differences in our DFT code, 2 runs (2 to 13 atoms): 23 to 570 s each on 8 vCPUs (AMD EPYC)."]}